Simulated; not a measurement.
{"fragment": "CHNH", "formula": "CH2N", "face": "Ir(111)", "about": "Part of a network of reactions for the thermal atomic layer deposition of Ir on itself. The slab was cut from the crystal at rev-vdW-DF2's lattice (a = 3.859 Å), and is 11.1 Å thick, with its lowest 67% of atoms held. In rev-vdW-DF2's tests of this slab with Cl, CO and an adatom, a finer k-mesh than the energies' moved an energy of adsorption by up to 0.02 eV (1.0%), a wider cell (where the site was the same) by 0.05 eV (2.3%), and more held layers by 0.06 eV (2.9%), where the percentages are of those energies' mean size.", "method": "Plane-wave PAW DFT. rev-vdW-DF2 made the structures and vibrations, from starts that learned potentials proposed, and r²SCAN+rVV10, optB88-vdW and RPBE are single points on those structures. optB88-vdW is close kin to rev-vdW-DF2, so their agreement shows little, and RPBE has no dispersion, so it binds large fragments too weakly. A star marks what is adsorbed. Each fragment is alone in its cell on a clean face, where a film that grows is crowded and rough. Energies are electronic, with no zero-point energy unless they say so. The slab is Ir96, with its lowest 64 atoms held, in a cell of 1.03 nm² by 27.5 Å, with a dipole correction. Its k-mesh is 2×2 shifted for structures and 3×3 shifted for energies, which are extrapolated from a Gaussian smearing of 0.2 eV. Each energy had a search for lower electronic states. rev-vdW-DF2's also tested for a magnet, and the other methods have spin only where it found one. Free molecules and solids were relaxed in rev-vdW-DF2 too, in cells and meshes of their own, and each method has one cutoff for them and the slab. Atoms count as bonded within 1.22 times the sum of their covalent radii plus 0.1 Å, and hollows of different stacking aren't told apart. Wavenumbers are with the slab held still, so by the reduced mass the stretch of a bond to one of its atoms is too low, by up to about half where that atom is much the lighter.", "search": "The learned potential PET-MAD relaxed 40 starts, which were made by docking it at random sites. It then tried 16 changes to the lowest. Another learned potential relaxed 96 more starts. DFT relaxed 3 of the proposed structures.", "known_errors": ["Against 9 binding energies of H, O and small molecules on Ru, Rh and Ir, derived from measurements, the mean absolute error was 0.33 eV (29% of the mean size) in rev-vdW-DF2, 0.49 (43%) in r²SCAN+rVV10, 0.33 (29%) in optB88-vdW and 0.29 (25%) in RPBE. In rev-vdW-DF2, all of them were too strong. RPBE's error is mostly that of NH₃ and two alkanes, which it binds too weakly or not at all. In rev-vdW-DF2, 7 differences between them of over 0.2 eV (0.61 on average) were 25% off, and 100% had the right sign. So rev-vdW-DF2 missed our pass mark (0.2 eV and 25%, with differences under 50% off and 85% right in sign). Trends between faces are barely tested. No measured case had a halogen, a precursor or a large ligand, or was on Mo or a compound.", "A random 75 early fragments were searched again, about three times as hard and from another seed. In rev-vdW-DF2 that found a state over 0.1 eV lower (3% of a mean formation energy) in 6 of them, by at most 0.8 eV. The larger ones among them had had about 50 to 65 starts on PET-MAD, where later ones have 112."], "first_starts_that_became_something_else_on_PET-MAD": {"CNH* + H*": 6}, "formation_energy_eV": {"reaction": "CH4(g) + NH3(g) → CHNH* + 2.5 H2(g)", "rev-vdW-DF2": 0.83, "r²SCAN+rVV10": 0.9, "optB88-vdW": 0.82, "RPBE": 1.62, "range": "0.80 eV, 77% of their mean size (0.08 eV without RPBE)", "signs": "agree"}, "in_rev-vdW-DF2": {"bonded": "C to 1 Ir; N to 1 Ir", "bonds_to_the_slab_Å": {"C1–Ir(s)": [1.99], "N3–Ir(s)": [2.05]}, "own_bonds_Å": {"C1–H2": 1.1, "C1–N3": 1.3, "N3–H4": 1.02}, "bader_charge_e": -0.15, "bader_charges_e": {"C1": 0.49, "H2": 0.08, "N3": -1.12, "H4": 0.4}, "work_function_eV": {"clean": 5.75, "with_it": 4.9}, "d_band_centre_of_the_bonded_atoms_when_clean_eV": -2.13, "largest_move_of_a_slab_atom_Å": 0.15, "wavenumbers_cm-1": "111 280 288 476 547 599 862 1080 1264 1429 2988 3389", "poses_and_their_eV_above_it_on_the_structures_mesh": [["C to 1 Ir; N to 1 Ir", 0.0], ["C to 2 Ir; N to 2 Ir", 0.09]], "structure_Å": "C1 0.00 0.00 1.99; H2 0.24 -0.53 2.92; N3 -0.63 1.14 2.02; H4 -0.93 1.58 2.89; Ir(s) 0.42 -0.62 0.15; Ir(s) -0.96 1.77 0.10"}, "run_times": ["a search for a fragment's poses with the learned potential PET-MAD (100 atoms): 229 s on 16 vCPUs (AMD EPYC).", "relaxations with a learned potential, and not DFT (100 atoms): 15 s on one shared H100.", "rev-vdW-DF2 relaxation of a slab, 4 runs (96 to 100 atoms): 58 to 233 s each on 16 vCPUs (AMD EPYC).", "rev-vdW-DF2 single point on a slab, with a search for lower electronic states, 4 runs (96 to 100 atoms): 30 to 778 s each on 16 vCPUs (AMD EPYC).", "r²SCAN+rVV10 single point on a slab, with a search for lower electronic states, 2 runs (96 to 100 atoms): 206 to 410 s each on 16 vCPUs (AMD EPYC).", "optB88-vdW single point on a slab, with a search for lower electronic states, 2 runs (96 to 100 atoms): 52 to 79 s each on 16 vCPUs (AMD EPYC).", "RPBE single point on a slab, with a search for lower electronic states, 2 runs (96 to 100 atoms): 39 to 74 s each on 16 vCPUs (AMD EPYC).", "rev-vdW-DF2 force constants of an adsorbate by finite differences in the DFT code (100 atoms): 601 s on 16 vCPUs (AMD EPYC)."]}